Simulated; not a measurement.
{"formula": "La2Ni3InSi4", "space_group": "P-4m2", "property": "relaxed structure and formation energy", "method": {"name": "r²SCAN", "program": "dft", "known_error": "On alloys and other crystals with few anions or none in our tests, it missed measured formation enthalpies by 0.05 eV per atom and volumes by 1.5% on average. Its competing phases and elements may have used any of our builds. Put on one zero, their energies agreed within 0.13 meV per atom in nine of ten, but about one magnetic run in fifty ended in another state."}, "notes": ["The hull is built from a list of measured and predicted phases of these elements, in the same method. Most of those were relaxed by a learned potential and then loosely by DFT, which in a few left the potential's cell as it was.", "In our tests the cohesive energies of 22 transition metals missed by 0.4 eV per atom on average, and a compound carries its elements' errors in proportion.", "The states at the Fermi level are averaged over about 0.1 eV.", "A label such as Ni1 counts that element's sites, in the structure's order.", "Our list of phases has no other structure of this formula, so none was compared."], "structure": {"cell": {"a": 4.144, "c": 10.112}, "sites": [["La", "2g", 0, 0.5, 0.2666], ["Ni", "1a", 0, 0, 0], ["Ni", "2g", 0, 0.5, 0.6113], ["In", "1b", 0.5, 0.5, 0], ["Si", "1c", 0.5, 0.5, 0.5], ["Si", "1d", 0, 0, 0.5], ["Si", "2g", 0, 0.5, 0.8441]], "relaxed_in": "r²SCAN", "before_relaxation": {"source": "a guess, made by putting other elements into a known structure and scaling its cell", "space_group": "P-4m2", "cell": {"a": 4.212, "c": 9.77}, "sites": [["La", "2g", 0, 0.5, 0.253], ["Ni", "1a", 0, 0, 0], ["Ni", "2g", 0, 0.5, 0.6181], ["In", "1b", 0.5, 0.5, 0], ["Si", "1c", 0.5, 0.5, 0.5], ["Si", "1d", 0, 0, 0.5], ["Si", "2g", 0, 0.5, 0.8623]]}}, "values": {"formation_energy_eV_per_atom": -0.687, "energy_above_hull_meV_per_atom": 57, "cohesive_energy_eV_per_atom": 4.98, "band_gap_eV": 0.0, "states_at_fermi_level_per_eV_per_atom": 0.36, "unenhanced_sommerfeld_coefficient_mJ_per_K2_per_mol_of_atoms": 0.86, "density_g_per_cm3": 6.51, "volume_Å3_per_atom": 17.36, "magnetic_order": "none", "dimensions_of_bonding": 3, "is_polar": false, "nearest_neighbours_Å": {"Ni–Si": 2.35, "In–Si": 2.6, "La–Si": 3.14}, "neighbours": {"La": "8 Si at 3.14 Å, 7 Ni (4 at 3.18, 2 at 3.40 and 1 at 3.49 Å) and 2 In at 3.40 Å", "Ni1": "4 Si at 2.60 Å, 4 In at 2.93 Å and 4 La at 3.40 Å", "Ni2": "5 Si (1 at 2.35 and 4 at 2.36 Å) and 4 La at 3.18 Å", "In": "4 Si at 2.60 Å, 4 Ni at 2.93 Å and 4 La at 3.40 Å", "Si1 and Si2": "4 Ni at 2.36 Å, 4 Si at 2.93 Å and 4 La at 3.14 Å", "Si3": "3 Ni (1 at 2.35 and 2 at 2.60 Å), 2 In at 2.60 Å and 4 La at 3.14 Å"}, "shortest_distances_of_other_pairs_Å": {"Ni–Ni": 3.7}, "lowest_mixture_of_other_formulas": [{"formula": "La2Ni3Si5", "space_group": "Ibam", "share_of_atoms": 0.444, "formation_energy_eV_per_atom": -0.765, "structure_is_by_analogy": true}, {"formula": "LaNiSi2", "space_group": "Cmcm", "share_of_atoms": 0.222, "formation_energy_eV_per_atom": -0.832, "structure_is_from": "the Materials Project"}, {"formula": "LaNi5Si3", "space_group": "Cmcm", "share_of_atoms": 0.2, "formation_energy_eV_per_atom": -0.698, "structure_is_from": "Alexandria"}, {"formula": "LaIn3", "space_group": "P6_3/mmc", "share_of_atoms": 0.133, "formation_energy_eV_per_atom": -0.598, "structure_is_by_analogy": true}], "energy_above_that_mixture_meV_per_atom": 57}, "notes_on_the_results": {"notes": ["DFT reaches this structure both by itself and after a learned potential has taken the relaxation's first steps. No distortion of lower symmetry was looked for, except any that an order of spins or orbitals brings, so the crystal may be unstable against one.", "The formation energy is relative to double hcp La, ferromagnetic fcc Ni, tetragonal In and diamond Si.", "No lower state came from starting with parallel or opposed spins."]}, "run_times": {"relaxation_and_ground_state": ["The learned potential PET-OMat, first guess at the structure, which DFT may not use (10 atoms): 8 s on 4 vCPUs (AMD EPYC).", "r²SCAN single point, 10 runs: from 6 s (10 atoms, 196 k-points, light settings) to 29 s (20 atoms, 98 k-points, spin-polarised, light settings) on 4 vCPUs (AMD EPYC), summing to 2.4 min.", "r²SCAN single point, 2 runs (20 atoms, spin-polarised, light settings): 12 s (100 k-points) and 18 s (128 k-points) on 16 vCPUs (AMD EPYC).", "r²SCAN relaxation (10 atoms, 256 k-points, 5 steps): 12 s on 16 vCPUs (AMD EPYC).", "r²SCAN relaxation (10 atoms, 100 k-points, 5 steps): 14 s on 4 vCPUs (AMD EPYC).", "r²SCAN single point with band energies (10 atoms, 256 k-points, bands at 126 k-points): 11 s on 16 vCPUs (AMD EPYC).", "Together these used 25 vCPU-minutes."]}}